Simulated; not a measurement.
{"formula": "MnNiRh2", "space_group": "P4/mmm", "property": "electric field gradients and quadrupole couplings", "method": {"name": "r²SCAN", "program": "our DFT code", "known_error": "In our tests on 74 crystals, none a known magnet or with a U, 83 quadrupole couplings lay typically 10% from the measured ones, but small ones can be far off, and in four salts with nearly degenerate d orbitals Fe's Mössbauer splittings were mostly 1.6 to 3 times too large."}, "notes": ["The gradients are for atoms at rest. Vzz is the tensor's principal value of largest size. A coupling is the size of eQVzz/h, for the isotope's tabulated quadrupole moment Q (Stone, IAEA, INDC(NDS)-0833, 2021).", "The gradient at Ni is less sure than the known error says. In our repeats of gradients over 0.3 × 10²¹ V/m² that passed our other checks, our DFT code's and VASP's sizes differed by over a quarter at 17 of 48 sites of Ni and 12 of 44 of Ir, against 4% of all others.", "The remaining notes are on the crystal's structure and ground state.", "r²SCAN can give a metal moments that are too large, or that the real one lacks, and can choose the wrong order."], "caution": "Some of these results are doubtful; see the notes after them.", "structure": {"cell": {"a": 3.807, "c": 3.559}, "sites": [["Mn", "1a", 0, 0, 0], ["Ni", "1c", 0.5, 0.5, 0], ["Rh", "2e", 0, 0.5, 0.5]], "relaxed_in": "r²SCAN", "starting_structure": "a calculated one from the Alexandria database"}, "values": {"sites": {"Mn": {"Vzz_1e21_V_per_m2": 1.19, "asymmetry": 0.77, "Vzz_axis": "at right angles to c", "isotope": "55Mn", "quadrupole_coupling_size_MHz": 9.51, "highest_NQR_line_MHz": 2.61}, "Ni": {"Vzz_1e21_V_per_m2": -0.61, "asymmetry": 0.14, "isotope": "61Ni", "quadrupole_coupling_size_MHz": 2.41, "highest_NQR_line_MHz": 1.21}, "Rh": {"Vzz_1e21_V_per_m2": -1.37, "asymmetry": 0.47}}}, "ground_state": {"method": "r²SCAN", "program": "our DFT code", "energy_above_hull_meV_per_atom": 41, "magnetic_order": "antiferromagnetic"}, "notes_on_the_results": {"notes": ["By Löwdin's projections, Mn's d orbitals hold 5.55 electrons, and dxy + dx²−y² − (dxz + dyz)/2 − dz² is +0.05, with z along the axis of Vzz. These counts move charge from anions to cations, so they compare only between sites with like neighbours, and to about 0.03 electron. A positive imbalance makes Vzz more positive, but uneven p orbitals, which aren't counted, often outweigh it.", "At Ni and Rh, a coarser mesh of k-points may change the gradient by up to a quarter, or by 0.04 × 10²¹ V/m² where it is small.", "The gradients are those of the magnetic state, whose order, uneven filling of the orbitals or slight distortion can give a site a gradient or an asymmetry that the structure's symmetry forbids. Where it makes a site's atoms differ, the largest is given. Vzz runs from −1.37 to +0.70 at Rh. An NQR line leaves out the hyperfine field of that order, which would split it.", "The remaining notes are on the crystal's structure and ground state.", "In its magnetic order, a distortion strains the crystal by up to 0.3%, which is averaged out in the structure that is given."]}, "run_times": {"this_property": ["Our DFT code, r²SCAN single point with electric field gradients, 2 runs (8 atoms, spin-polarised): 43 s (1,764 k-points) and 71 s (3,808 k-points) on 16 vCPUs (AMD EPYC).", "Our DFT code, r²SCAN single point (8 atoms, 880 k-points, spin-polarised): 24 s on 16 vCPUs (AMD EPYC).", "Together these used 37 vCPU-minutes."]}}